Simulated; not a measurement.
{"formula": "Hg2Tl7", "space_group": "P-3m1", "property": "optical response and colour of a metal", "method": {"name": "r²SCAN", "program": "dft", "known_error": "In our tests on 21 metals, its reflectance near 633 nm missed the measured one by 4 percentage points in the median, but by 19 to 28 in copper, TiN and AuAl₂, and in an earlier test by 38 in VN."}, "notes": ["The spectrum is that of independent particles, without local fields or spin–orbit coupling. The free electrons' damping isn't calculated, but taken as 0.1 eV. The transitions between bands are smeared by 0.1 eV, and their lifetimes, which would smooth peaks and dips, are left out.", "A reflectance is a flat surface's at normal incidence, and the colour is that of its mirror reflection in daylight. They and ε are means over polarisations. The film is free-standing and has that mean ε, and the sunlight is AM1.5G. The sphere is far smaller than the wavelength, and a value for a range is a mean over photon energy. The dip is the lowest clear local minimum from 390 to 750 nm, and its place is only rough.", "The lowest plasmon is taken as the first energy at which ε₁ rises through zero with an ε₂ under 2, or under 5 if that zero is sharp. The strongest peak of energy loss can lie far higher. Over 8 eV ε₁ often grazes zero, so the plasmon can be many eV wide, and another zero could have counted. Its energy hasn't been tested against measurement."], "values": {"unscreened_plasma_energy_of_free_electrons_eV": 5.68, "least_unscreened_plasma_energy_over_polarisations_eV": 5.59, "polarisation_of_plasmon_and_onset": "none, as they are those of the mean ε", "lowest_plasmon_eV": 9.74, "interband_onset_eV": null, "reflectance_percent": {"450 nm": 68, "550 nm": 79, "633 nm": 79, "650 nm": 79}, "permittivity_at_633_nm": {"ε1": -21, "ε2": 16}, "dip_in_reflectance": {"wavelength_nm": 410, "reflectance_percent": 56}, "interband_ε2": {"0.5 eV": 121, "0.75 eV": 68, "1 eV": 48, "1.25 eV": 39, "1.5 eV": 26, "2 eV": 14, "3 eV": 8.1, "5 eV": 3.0}, "plasmonic_quality_−ε1/ε2_at_633_nm": 1.3, "colour_CIELAB": {"L*": 91, "a*": -4, "b*": 8, "C*": 9}, "sunlight_absorbed_by_an_opaque_piece_percent": 21, "daylight_through_a_10_nm_film_percent": 27, "width_of_hyperbolic_range_eV": 0.0, "absorption_of_a_small_sphere_in_water_um2_per_um3": {"400 to 700 nm": 18, "700 to 1350 nm": 2.4}, "mean_interband_ε2_from_800_to_2500_nm": 55}, "structure": {"cell": {"a": 5.515, "c": 10.035}, "sites": [["Hg", "2d", "1/3", "2/3", 0.164], ["Tl", "1a", 0, 0, 0], ["Tl", "2c", 0, 0, 0.3318], ["Tl", "2d", "1/3", "2/3", 0.4838], ["Tl", "2d", "1/3", "2/3", 0.8356]], "relaxed_in": "r²SCAN", "starting_structure": "a calculated one from the Alexandria database"}, "ground_state": {"method": "r²SCAN", "program": "dft", "energy_above_hull_meV_per_atom": 6, "magnetic_order": "none"}, "notes_on_the_results": {"notes": ["The free electrons' plasma energy is 5.68 eV (5.7 across c and 5.6 along c). With the transitions between bands, the lowest plasmon lies at 9.74 eV, where the mean ε₁ rises through zero and ε₂, with the free electrons' part, is 0.75.", "Up to 8 eV, the mean ε₂ of the transitions between bands has a local peak of 9.6 at 3.2 eV. It is already over 1 at 0.3 eV, the lowest energy that is looked at, so no onset is given. A clear window, in which it stays under 1 just above the plasmon, is looked for only where the plasmon lies under 5 eV.", "At 633 nm, depending on the polarisation, it reflects 77% across c and 82% along c, a contrast of 5 points.", "Between 0.5 and 5 eV, a small sphere of it in water absorbs with its most prominent peak at 2.88 eV, where its cross-section for each volume is 40 μm² per μm³ and ε is −5.4 + 5.9i for the polarisation that absorbs most. By 5 eV that cross-section has risen further, to 179. The sphere's plasmon needs ε₁ near −3.5 and a small ε₂."]}, "run_times": {"this_property": ["r²SCAN single point with independent-particle optics (9 atoms, 288 k-points, 139 bands, k·p interpolation between the k-points): 2.4 min on 4 vCPUs (Intel Xeon)."]}}